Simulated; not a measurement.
{"formula": "SrIn2O4", "space_group": "Pnma", "property": "surface energy and band edges", "of": {"face": "(1 0 1)", "termination": "O (out of InO), with O at 0.34 Å, In (out of InO) at 0.61 Å and Sr at 1.07 Å beneath it as cut"}, "method": {"name": "r²SCAN on a slab, with HSE06 for the band edges that are marked so", "program": "dft", "known_error": "In our tests on ten faces, ionisation energies were on average 0.4 eV off in HSE06 and 0.8 in r²SCAN, and up to 1.1 and 1.7 too low (MgO), and seven faces' affinities 0.3 and 0.4 eV off on average, and up to 0.9 and 1.2; the surface energy is untested."}, "notes": ["The band edges are the crystal's own, and leave out the face's states in the gap.", "The cut isn't flat, but goes round some atoms.", "The cut breaks 16.1 In–O (2.15 to 2.25 Å) and 4.0 Sr–O (2.74 Å) bonds per nm², for the two new faces together.", "The slab is bare and stoichiometric. A learned potential (PET-OMat) chose its cut and starting positions, from which r²SCAN relaxed it, with its middle held. A reconstruction may have been missed.", "The remaining notes are on the crystal's structure and ground state.", "The gap in r²SCAN is typically 20 to 30% too narrow, by our tests."], "values": {"surface_energy_J_per_m2": 1.38, "ionisation_energy_eV": 6.88, "electron_affinity_eV": 4.28, "ionisation_energy_hse06_eV": 7.52, "electron_affinity_hse06_eV": 4.05, "gap_at_face_eV": 1.3, "filled_surface_states_above_valence_top_eV": 0.99, "empty_surface_states_below_conduction_bottom_eV": 0.3, "tensile_surface_stress_averaged_over_directions_N_per_m": 0.9, "outer_atoms_move_out_from_slab_middle_A": {"O": -0.19}}, "structure": {"cell": {"a": 9.85, "b": 3.276, "c": 11.531}, "sites": [["Sr", "4c", 0.2442, 0.25, 0.1526], ["In", "4c", 0.0695, 0.25, 0.3887], ["In", "4c", 0.0812, 0.25, 0.8939], ["O", "4c", 0.0805, 0.25, 0.5745], ["O", "4c", 0.2933, 0.25, 0.8334], ["O", "4c", 0.3792, 0.25, 0.5211], ["O", "4c", 0.4774, 0.25, 0.2828]], "relaxed_in": "r²SCAN", "starting_structure": "a measured one from the Crystallography Open Database", "slab": {"atoms": 84, "thickness_A": 22.5, "surface_cell": {"a": 3.28, "b": 15.17, "gamma": 90.0}}}, "ground_state": {"method": "r²SCAN", "program": "dft", "energy_above_hull_meV_per_atom": 0, "magnetic_order": "none"}, "run_times": {"this_property": ["The learned potential PET-OMat, first guess at the structure, which DFT may not use (28 atoms): 8 s on 4 vCPUs (Intel Xeon).", "The learned potential PET-OMat, screening and relaxations of candidate slabs, 4 runs: from 83 s (at most 128 atoms, 1 face) to 7.1 min (at most 128 atoms, 13 faces) on 16 vCPUs, summing to 13 min.", "r²SCAN relaxation in a fixed cell, 6 runs (10 k-points, cell with vacuum): from 46 s (28 atoms, 4 steps) to 13 min (84 atoms, 6 steps) on 16 vCPUs, summing to 28 min.", "r²SCAN single point, 7 runs: from 12 s (28 atoms, 63 k-points) to 2.1 min (56 atoms, 8 k-points, cell with vacuum) on 4 vCPUs (AMD EPYC), summing to 5.3 min.", "r²SCAN single point, 5 runs (cell with vacuum): from 27 s (56 atoms, 14 k-points) to 2.1 min (84 atoms, 14 k-points) on 16 vCPUs (AMD EPYC), summing to 6.1 min.", "r²SCAN single point with band energies, 3 runs (bands at 23 k-points, cell with vacuum): from 2.4 min (56 atoms, 21 k-points) to 5.7 min (84 atoms, 14 k-points) on 16 vCPUs (AMD EPYC), summing to 12 min.", "r²SCAN single point with band energies (28 atoms, 24 k-points, bands at 1 k-point): 12 s on 4 vCPUs (AMD EPYC).", "HSE06 single point with band energies (28 atoms, 24 k-points, bands at 3 k-points): 2.7 min on 16 vCPUs (Intel Xeon).", "HSE06 single point, 3 runs (cell with vacuum): from 4.7 min (28 atoms, 8 k-points) to 19 min (56 atoms, 8 k-points) on 16 vCPUs (AMD EPYC), summing to 37 min.", "Together these used 27 vCPU-hours.", "These runs were for 3 cuts of its faces together."]}}